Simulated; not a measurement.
{"formula": "SrCu2O2", "space_group": "I4_1/amd", "property": "an insulator's quasiparticle gap, as photoemission measures it", "method": {"name": "G₀W₀, starting from the crystal as relaxed in r²SCAN", "program": "dft", "settings": {"start": "r²SCAN"}, "as_run": ["G₀W₀ from r²SCAN, by the DFT code, on the structure that r²SCAN relaxed in the DFT code, with the screening's full dependence on frequency and without spin–orbit coupling or phonons."], "by_quantity": ["band gap, least direct gap: G₀W₀ from r²SCAN"], "in_general": "One step of many-body perturbation theory corrects a starting functional's band edges for screened exchange and correlation. Excitons, phonons and spin–orbit coupling, which usually lower absorption edges, are left out. Started from r²SCAN it averaged 0.1 eV above 24 simple solids' measured gaps, and started from HSE06 0.3, scattering by 0.2. Those tests extrapolated the basis, where this calculation takes the DFT code's correction for it, and their errors needn't hold where compact d or f levels form a band edge. The DFT code calculates the quasiparticle levels. Our own scripts extrapolate them in k-points, apply the DFT code's correction for the incomplete basis, interpolate the corrections onto the crystal's denser bands, and for heavy atoms may estimate spin–orbit coupling from its effect in r²SCAN."}, "notes": ["G₀W₀ from r²SCAN, by the DFT code, on the structure that r²SCAN relaxed in the DFT code, with the screening's full dependence on frequency and without spin–orbit coupling or phonons."], "caution": "Some of these results are doubtful; see the notes after them.", "values": {"band_gap_by_G₀W₀_from_r²SCAN_in_eV": 3.25, "least_direct_gap_by_G₀W₀_from_r²SCAN_in_eV": 3.25, "excess_of_the_least_direct_gap_over_the_band_gap_by_G₀W₀_from_r²SCAN_in_eV": 0}, "structure": {"origin_choice": 2, "cell": {"a": 5.459, "c": 9.795}, "sites": [["Sr", "4a", 0, 0.75, 0.125], ["Cu", "8d", 0, 0, 0.5], ["O", "8e", 0, 0.25, 0.1251]], "relaxed_in": "r²SCAN", "starting_structure": "a calculated one from the Materials Project"}, "notes_on_the_results": {"notes": ["Band gap by G₀W₀: 3.25 eV, direct, at Γ.", "In r²SCAN, G₀W₀'s two edge states lie 2.12 eV apart. With bare exact exchange in place of r²SCAN's exchange and correlation they would lie 11.9 eV apart, so screening takes back 8.7 eV. The quasiparticles' weights Z are 0.69 at the top and 0.79 at the bottom.", "Convergence: 32 k-points, with the screening and the empty bands cut off at 100 eV, give an unconverged 2.45 eV between the final edge states. Extrapolating the mesh, from 16 and 32 points, changes that by +0.01 eV. The DFT code's own correction for the incomplete basis, taken from two further runs on that finer mesh, one without it and one with it and with the program's own choice of bands and screening cutoff, changes those states' separation by +0.79 eV. The numerical error is about ±0.32 eV, mostly from the basis. That error's share from the basis isn't measured for this crystal, but is taken as 40% of the correction, and at least 0.25 eV.", "The compact d levels of Cu converge very slowly with the basis in GW, so where they form a band edge, the gap rests on the DFT code's correction for that basis, and may be off by a few tenths of an eV. Spin–orbit coupling narrows r²SCAN's gap by 0.04 eV."], "on_the_method": {"caveats": ["The compact d levels of Cu converge very slowly with the basis in GW, so where they form a band edge, the gap rests on the DFT code's correction for that basis, and may be off by a few tenths of an eV.", "The numerical error is about ±0.32 eV, mostly from the basis. That error's share from the basis isn't measured for this crystal, but is taken as 40% of the correction, and at least 0.25 eV."], "uncertainty_of_the_calculation": {"band gap": "0.32 eV"}}}, "run_times": {"this_calculation": ["G₀W₀@r²SCAN quasiparticle energies with their ground state, 2 runs (10 atoms, 391 bands, 100 eV screening cutoff): 13 s (16 k-points) and 22 s (32 k-points) on 4 vCPUs (AMD EPYC).", "G₀W₀@r²SCAN quasiparticle energies without the basis correction, with their ground state (10 atoms, 32 k-points, 391 bands, 100 eV screening cutoff): 27 s on 4 vCPUs (Intel Xeon).", "G₀W₀@r²SCAN quasiparticle energies with the basis correction, with their ground state (10 atoms, 32 k-points, 280 bands, 101 eV screening cutoff): 28 s on 4 vCPUs (Intel Xeon).", "r²SCAN single point with band energies (10 atoms, 75 k-points, bands at 4 k-points): 10 s on 4 vCPUs (AMD EPYC).", "r²SCAN+SOC single point with band energies (10 atoms, 75 k-points, with a search for the band edges over many further k-points): 8 s on 16 vCPUs (AMD EPYC).", "Together these used 8.8 vCPU-minutes."]}}